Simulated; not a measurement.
{"formula": "Li2FeV(PO4)2F2", "space_group": "P-1", "property": "electric field gradients and quadrupole couplings", "method": {"name": "r²SCAN+U (U = 2.5 eV on Fe and 1 eV on V)", "program": "dft", "known_error": "In our tests on 74 crystals, none a known magnet or with a U, 83 quadrupole couplings lay typically 10% from the measured ones, but small ones can be far off, and in four salts with nearly degenerate d orbitals Fe's Mössbauer splittings were mostly 1.6 to 3 times too large."}, "notes": ["The gradients are for atoms at rest. Vzz is the tensor's principal value of largest size. A coupling is the size of eQVzz/h, for the isotope's tabulated quadrupole moment Q (Stone, IAEA, INDC(NDS)-0833, 2021). A site's number counts its element's sites in the structure's order.", "The gradients are those of the magnetic state, whose order, uneven filling of the orbitals or slight distortion can give a site a gradient or an asymmetry that the structure's symmetry forbids. Where it makes a site's atoms differ, the largest is given. An NQR line leaves out the hyperfine field of that order, which would split it.", "The remaining notes are on the crystal's structure and ground state.", "In our tests on oxides, the gap in r²SCAN with a U missed measured ones by 0.5 eV on average, and was about as often too wide as too narrow.", "r²SCAN+U can choose the wrong magnetic order, or give one to a crystal that really has none."], "caution": "Some of these results are doubtful; see the notes after them.", "values": {"sites": {"Li": {"Vzz_1e21_V_per_m2": 0.113, "asymmetry": 0.47, "isotope": "7Li", "quadrupole_coupling_size_MHz": 0.11, "highest_NQR_line_MHz": 0.057}, "Fe": {"Vzz_1e21_V_per_m2": 5.76, "asymmetry": 0.39}, "V": {"Vzz_1e21_V_per_m2": -6.67, "asymmetry": 0.85, "Vzz_axis": "at 74° to its shortest bond (to O)", "isotope": "51V", "quadrupole_coupling_size_MHz": 8.39, "highest_NQR_line_MHz": 1.66}, "P": {"Vzz_1e21_V_per_m2": -1.49, "asymmetry": 0.37}, "O1": {"Vzz_1e21_V_per_m2": 8.86, "asymmetry": 0.28, "isotope": "17O", "quadrupole_coupling_size_MHz": 5.49, "highest_NQR_line_MHz": 1.62}, "O2": {"Vzz_1e21_V_per_m2": 9.81, "asymmetry": 0.16, "isotope": "17O", "quadrupole_coupling_size_MHz": 6.07, "highest_NQR_line_MHz": 1.81}, "O3": {"Vzz_1e21_V_per_m2": 9.22, "asymmetry": 0.39, "isotope": "17O", "quadrupole_coupling_size_MHz": 5.71, "highest_NQR_line_MHz": 1.66}, "O4": {"Vzz_1e21_V_per_m2": 9.29, "asymmetry": 0.18, "isotope": "17O", "quadrupole_coupling_size_MHz": 5.75, "highest_NQR_line_MHz": 1.71}, "F": {"Vzz_1e21_V_per_m2": 7.7, "asymmetry": 0.77}}}, "structure": {"cell": {"a": 5.145, "b": 5.311, "c": 7.283, "alpha": 106.95, "beta": 108.61, "gamma": 98.01}, "sites": [["Li", "2i", 0.2695, 0.6182, 0.6856], ["Fe", "1a", 0, 0, 0], ["V", "1b", 0, 0, 0.5], ["P", "2i", 0.3219, 0.6405, 0.2638], ["O", "2i", 0.1234, 0.6628, 0.3879], ["O", "2i", 0.2479, 0.7847, 0.1095], ["O", "2i", 0.3128, 0.3406, 0.1606], ["O", "2i", 0.3688, 0.2397, 0.5778], ["F", "2i", 0.1334, 0.9299, 0.7655]], "relaxed_in": "r²SCAN+U (U = 2.5 eV on Fe and 1 eV on V)", "starting_structure": "a calculated one from the Alexandria database"}, "ground_state": {"method": "r²SCAN+U", "program": "dft", "energy_above_hull_meV_per_atom": 0, "magnetic_order": "antiferromagnetic"}, "notes_on_the_results": {"notes": ["By Löwdin's projections, V's d orbitals hold 3.16 electrons, and dxy + dx²−y² − (dxz + dyz)/2 − dz² is −0.57, with z along the axis of Vzz. These counts move charge from anions to cations, so they compare only between sites with like neighbours, and to about 0.03 electron. A positive imbalance makes Vzz more positive, but uneven p orbitals, which aren't counted, often outweigh it.", "Where the asymmetry is near 1, Vzz's sign and axis say little.", "The remaining notes are on the crystal's structure and ground state.", "The electrons with a U may settle in several states, and this is the lowest that a search found in this cell."]}, "run_times": {"this_property": ["r²SCAN+U single point with electric field gradients (32 atoms, 135 k-points, spin-polarised): 28 s on 16 vCPUs (AMD EPYC).", "r²SCAN+U single point (32 atoms, 135 k-points, spin-polarised): 60 s on 16 vCPUs (AMD EPYC).", "Together these used 23 vCPU-minutes."]}}